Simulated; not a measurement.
{"formula": "AgCd2AlS4", "space_group": "I-42m", "property": "point defect", "of": {"defect": "Al vacancy"}, "method": {"name": "HSE06 supercell at one k-point, with the atoms held where r²SCAN left them after a search in PBEsol, and corrected for its size", "program": "VASP 6.6.1, with our DFT code for the band gap and the permittivities, and pydefect 0.10.1 for the correction"}, "notes": ["Charges from +3 to −3 were calculated, in a supercell of 48 atoms whose images lie 10.7 Å apart. There, at one mean-value k-point, away from Γ, VASP relaxed 41 defect structures with PBEsol, and then, with r²SCAN, the best at each charge that the defect held. A relaxation stops, often at its first step in the second functional, once it is predicted to gain under 4 meV more in the first or 8 meV in the second, and that gain is counted. One that runs out of steps may have up to 50 meV left. The size correction (after Kumagai and Oba) uses a static permittivity of 8.3 to 8.6 by axis.", "At a charge of −1 or above, the vacancy's holes can bond the anions around it in many ways. So further starting structures brought those anions together, or moved one towards the empty site. The most promising new structures, if any, were also relaxed in r²SCAN, and count where it finds them clearly lower. A still lower one isn't ruled out.", "Only the nearest neighbours are listed, so longer bonds may be left out.", "The remaining notes are on the crystal's structure and ground state.", "r²SCAN puts Cu's and Ag's filled d levels too high, so such a compound's gap is typically 0.6 to 1.1 eV too narrow, and can close."], "caution": "Some of these results are doubtful; see the notes after them.", "structure": {"cell": {"a": 5.818, "c": 10.997}, "sites": [["Ag", "2a", 0, 0, 0], ["Cd", "4d", 0, 0.5, 0.25], ["Al", "2b", 0, 0, 0.5], ["S", "8i", 0.2271, 0.2271, 0.3843]], "relaxed_in": "r²SCAN", "starting_structure": "a calculated one, made by putting other elements into a structure from the Materials Project or the Crystallography Open Database and relaxing it with the learned potential PET-OMat"}, "values": {"host_band_gap_eV": 2.47, "stable_charges": null, "transition_levels": [{"charges": "+3/+1", "above_valence_band_eV": 0.51, "below_conduction_band_eV": 1.96}, {"charges": "+1/-1", "above_valence_band_eV": 1.09, "below_conduction_band_eV": 1.38}, {"charges": "-1/-3", "above_valence_band_eV": null, "below_conduction_band_eV": null}]}, "ground_state": {"method": "r²SCAN", "program": "our DFT code", "energy_above_hull_meV_per_atom": 0, "magnetic_order": "none"}, "notes_on_the_results": {"notes": ["VASP then ran HSE06 on eight of the defect's structures and on the perfect cell, with the atoms held. Those are the states that were stable in r²SCAN or might become so, and the hybrid hasn't tested any other charge. The valence-band top is the perfect cell's highest level, moved by r²SCAN's step from its k-point to the true top, and the gap of 2.5 eV is HSE06's by our DFT code.", "A hybrid can put a charge's structures and spins in another order than r²SCAN does, and tends to favour bonds between anions. So any other one that r²SCAN had relaxed was to be repeated too, if by r²SCAN's differences of energy it would come within 0.2 eV of being stable in HSE06, or within 0.8 eV where it has more such bonds than r²SCAN's choice. That added one run, at a charge of +1, but that changes none of the stable states.", "The level (+3/+1) lies 0.51 eV above the valence-band top and 1.96 eV below the conduction-band bottom. It takes more than one electron at once, but there the charge +2 lies 0.05 eV higher, so near that a negative U isn't shown. (+1/−1) lies 1.09 eV above the valence-band top and 1.38 eV below the conduction-band bottom. It takes more than one electron at once, but there the charge 0 lies 0.03 eV higher, so near that a negative U isn't shown.", "At a charge of −3, its 4 nearest S (at first 2.26 Å away) move about 0.05 Å inwards. At a charge of −1, its 4 nearest S (at first 2.26 Å away) move by up to 0.5 Å inwards, and two S have formed a bond of 2.09 Å. At a charge of +1, one S atom nearby moves 2.0 Å, into the empty site, and then has 2 S at 2.09 Å. At a charge of +3, one S atom nearby moves 2.0 Å, into the empty site, and then has 2 S at 1.98 to 2.11 Å, while one other S atom moves 1.8 Å towards the site, and 4 atoms have between them formed 3 S–S bonds of 1.98 to 2.12 Å.", "The study in r²SCAN has these doubts, which the hybrid hasn't tested. With the Fermi level at the conduction-band bottom, Cd on Al's site and a distant vacancy of Cd together cost 1.5 eV less, so there this vacancy may turn into such a pair.", "HSE06 often makes so wide a gap too narrow, by a few tenths of an eV or, in the widest, by over 2 eV, so levels may lie further from one edge or both than is given, and one just inside the true gap may be missed.", "Separate calculations, on this crystal or similar ones, suggest that, at a charge of −2 or −3, the vacancy may have a lower structure than this search found, in which an atom of another element has left its own site for the empty one. So the values that this is estimated to change most aren't given, and others may be off by some tenths of an eV. The other values and notes are for the structures that were found, which may persist behind a barrier that wasn't calculated."], "on_the_method": {"known_error": "This sort of defect wasn't checked systematically, but donors' levels deeper than 0.1 eV were 0.3 eV from measured ones on average, and anion vacancies' 0.5 eV."}}, "run_times": {"this_property": ["Our DFT code, r²SCAN single point (8 atoms, 75 k-points): 7 s on 4 vCPUs (AMD EPYC).", "Our DFT code, HSE06 single point with band energies (8 atoms, 75 k-points, bands at 2 k-points): 58 s on 16 vCPUs (AMD EPYC).", "Our DFT code, r²SCAN single point with band energies (8 atoms, 5×5×5 k-mesh, bands at 4 k-points): 8 s on 4 vCPUs (AMD EPYC).", "Our DFT code, r²SCAN DFPT Γ-point phonons, permittivity and Born charges with their ground state (8 atoms, 75 k-points, further k-points of its own for the field's response): 75 s on 4 vCPUs (Intel Xeon 6975P-C).", "pydefect, finite-size charge corrections, 63 runs: 2 to 3 s each on 4 vCPUs, summing to 2.2 min.", "Its runs, timed or not, include those on the perfect crystal, and the semilocal search for the defect's structures."]}}